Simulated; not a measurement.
{"formula": "Cs2SCl6", "space_group": "Fm-3m", "property": "orbital make-up of the electronic states", "method": {"name": "r²SCAN+rVV10, with Löwdin's projections of the states", "program": "our DFT code", "known_error": "In our tests on 61 crystals, our DFT code and VASP agreed within 0.05 eV on a centre and 1 point on a share nine times in ten, but another choice of orbitals often changes a share by 10 to 60% of itself, and typically moves a centre by 0.1 eV, or by 0.3 for an early metal's d and 0.7 for a metal's p."}, "notes": ["Our DFT code projects the states on free atoms' orbitals, made orthogonal by Löwdin's method, and our own script averages over energy, so counts and shares are approximate.", "A shell's centre is the mean energy of the middle 80% of its filled states, over all its element's atoms, and its marks are the means around their 10% and 90% points. Its count includes its share of the bonds, so a formally empty shell has one too.", "Energies are from the valence-band top, and states are counted down to −17 eV. A shell may have gaps between its marks, so its centre is a mean and needn't be a level. Weight in a distant band can pull a mark far out, and the centre too.", "The shares of the highest filled and the lowest empty state are means over any states that are degenerate with them. Those within 0.3 eV can differ, since a flatter band nearby can outweigh that state.", "The rest of the states lies in shells that aren't named, such as most elements' outer s, or in no orbital, as between the atoms. Most metals' empty p shells aren't projected on, so their neighbours' counts and shares take in part of that weight.", "The empty d shell of Cs isn't projected on, so the other atoms' shares take in part of that weight.", "These states are calculated without spin–orbit coupling, which would split Cs 5p.", "The remaining notes are on the crystal's structure and ground state.", "The gap of a halide in r²SCAN+rVV10 is typically 25 to 35% too narrow, by our tests."], "structure": {"cell": {"a": 10.121}, "sites": [["Cs", "8c", 0.25, 0.25, 0.25], ["S", "4a", 0, 0, 0], ["Cl", "24e", 0.231, 0, 0]], "relaxed_in": "r²SCAN+rVV10", "starting_structure": "a calculated one, made by putting other elements into a structure from the Materials Project or the Crystallography Open Database and relaxing it with the learned potential PET-OMat"}, "values": {"filled_shells": {"Cs 5p": {"electrons_per_atom": 6.0, "centre_eV": -6.0, "lower_mark_eV": -6.1, "upper_mark_eV": -5.3}, "S 3p": {"electrons_per_atom": 3.1, "centre_eV": null, "lower_mark_eV": null, "upper_mark_eV": -5.1}, "Cl 3p": {"electrons_per_atom": 5.4, "centre_eV": -1.54, "lower_mark_eV": -4.2, "upper_mark_eV": -0.5}}, "shares_within_0.3_eV_of_the_valence_band_top_percent": {"Cl 3p": 84, "the rest": 16}, "shares_within_0.3_eV_of_the_conduction_band_bottom_percent": {"Cl 3p": 46, "S 3p": 45, "the rest": 9}, "shares_of_the_highest_filled_state_percent": {"Cl 3p": 84, "the rest": 16}, "shares_of_the_lowest_empty_state_percent": {"S 3p": 46, "Cl 3p": 44, "the rest": 10}}, "ground_state": {"method": "r²SCAN+rVV10", "program": "our DFT code", "energy_above_hull_meV_per_atom": 0, "magnetic_order": "none"}, "notes_on_the_results": {"notes": ["Part of S 3p lies far down, among the s bands, which pull its lower mark down to −13.8 eV, and can pull its centre too, which comes out at −5.96 eV, so neither is given as a value.", "The highest energy at which Cs 5p holds most of the states is −5.84 eV, and the next band begins 0.45 eV above that."]}, "run_times": {"this_property": ["Our DFT code, r²SCAN+rVV10 single point with density of states (9 atoms, 5×5×5 k-mesh, 10×10×10 k-mesh for the density of states): 7 s on 16 vCPUs (Intel Xeon)."]}}